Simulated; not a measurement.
{"formula": "Na3NpS4", "space_group": "P2/c", "property": "band gap", "method": {"name": "HSE06, without phonons or spin–orbit coupling", "program": "dft", "known_error": "We have no test on such magnets, and in our tests on four magnetic dioxides of actinides HSE06 missed the measured gap by 0.3 eV on average."}, "notes": ["Whether the gap is direct is judged in the zone of the magnetic cell, which is twice as large as the crystal's primitive cell and folds its bands.", "Spin–orbit coupling, which is left out, splits a partly filled f shell, and may change this gap markedly.", "The remaining notes are on the crystal's structure and ground state.", "A partly filled 5f shell has several states in r²SCAN, and a calculation can end in one that is up to 0.1 eV per atom above the lowest, with another gap and another ranking of the magnetic orders.", "The ground state's moments on neptunium are the spins alone, without the orbital moments that spin–orbit coupling brings. The real moments on neptunium, and their order, may be quite different, or they may vanish.", "r²SCAN puts the filled 5f levels of neptunium too high and the empty ones too low, so the real gap may be much wider than r²SCAN's.", "r²SCAN can choose the wrong magnetic order, or give one to a crystal that really has none."], "caution": "The crystal's structure or ground state is in some doubt; see the notes after the results.", "structure": {"cell": {"a": 6.975, "b": 8.046, "c": 6.875, "beta": 110.12}, "sites": [["Na", "2e", 0, 0.1112, 0.25], ["Na", "2e", 0, 0.6288, 0.25], ["Na", "2f", 0.5, 0.8805, 0.25], ["Np", "2f", 0.5, 0.3664, 0.25], ["S", "4g", 0.2622, 0.1471, 0.0248], ["S", "4g", 0.2831, 0.3931, 0.4986]], "relaxed_in": "r²SCAN", "starting_structure": "a calculated one from the Alexandria database"}, "values": {"band_gap_eV": 1.06, "gap_type": "indirect", "least_direct_gap_eV": 1.21, "band_gap_with_spin_orbit_eV": null}, "ground_state": {"method": "r²SCAN", "program": "dft", "energy_above_hull_meV_per_atom": 34, "band_gap_eV": 0.66, "band_gap_with_spin_orbit_eV": 0.56, "magnetic_order": "antiferromagnetic"}, "notes_on_the_results": {"notes": ["HSE06 with spin–orbit coupling isn't set up here for magnets. The change that the coupling makes in r²SCAN would leave a gap of 0.96 eV, but what it does to this partly filled shell there needn't hold in HSE06.", "The remaining notes are on the crystal's structure and ground state.", "The ground state's band edges weren't searched for again with spin–orbit coupling, so its gap with that may be too wide."]}, "run_times": {"this_property": ["HSE06 single point with band energies, 2 runs (32 atoms, 12 k-points, bands at 9 k-points, spin-polarised): 12 to 16 min each on 32 vCPUs (Intel Xeon).", "PBEsol+U single point, with its SCF unconverged (32 atoms, 4 k-points, spin-polarised): 83 s on 4 vCPUs (Intel Xeon).", "PBEsol+U single point, 2 runs (32 atoms, 4 k-points, spin-polarised): 22 s to 9.6 min each on 4 vCPUs (Intel Xeon).", "PBEsol+U search for the lowest filling of the orbitals (32 atoms, 4 k-points, spin-polarised, light settings): 4.3 min on 4 vCPUs (Intel Xeon).", "Together these used 16 vCPU-hours."]}}